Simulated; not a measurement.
{"formula": "KBrF6", "space_group": "R-3m", "property": "Seebeck coefficient against doping and temperature", "of": {"carriers": "holes"}, "method": {"name": "Boltzmann equation at a constant relaxation time, on r²SCAN's bands with spin–orbit coupling", "program": "The DFT code and BoltzTraP2 26.3.1", "known_error": "In our only tests with gaps over 1 eV in r²SCAN, on three oxides and TiCoSb, whose gaps reach 2.2 eV, it fell short of all 14 measured coefficients, typically by a third."}, "notes": ["BoltzTraP2 interpolated the bands from 111 k-points that symmetry leaves distinct, and misses further points near the edges by about 1 meV.", "Each mass is that of one parabolic band with as many holes and the same conductivity or Seebeck coefficient.", "The values without an axis are for grains of all orientations side by side.", "While one sign of carrier conducts, the coefficient depends on how the relaxation time changes with energy, and not on its length. The second set of values has scattering in proportion to the density of states, which in doped crystals missed measurements by more, nearly always falling short, and sometimes had the wrong sign.", "Doping only moves the Fermi level in the static crystal's bands, which is crude at 10²¹ per cm³. Phonon drag and polarons are left out, and whether the crystal can be so doped or so heated isn't calculated.", "The remaining notes are on the crystal's structure and ground state.", "The gap of a halide in r²SCAN is typically 25 to 35% too narrow, by our tests."], "caution": "Some of these results are doubtful; see the notes after them.", "values": {"net_doping_per_cm3": [1e+18, 1e+19, 1e+20, 1e+21], "seebeck_coefficient_microvolt_per_K": {"300 K": [710, 512, 317, 141], "600 K": [791, 593, 395, 201], "900 K": [820, 622, 423, 225]}, "seebeck_coefficient_with_scattering_by_density_of_states_microvolt_per_K": {"300 K": [643, 445, 250, 81], "600 K": [744, 546, 349, 165], "900 K": [810, 612, 414, 225]}, "seebeck_coefficient_by_axis_microvolt_per_K": {"a": {"300 K": [712, 514, 319, 143], "600 K": [796, 597, 399, 206], "900 K": [826, 627, 429, 231]}, "c": {"300 K": [709, 511, 315, 139], "600 K": [787, 589, 391, 196], "900 K": [815, 617, 418, 219]}}, "conductivity_over_relaxation_time_1e18_per_ohm_m_s": {"300 K": [0.0079, 0.079, 0.78, 6.9], "600 K": [0.0057, 0.057, 0.57, 5.2], "900 K": [0.0044, 0.044, 0.44, 4.1]}, "conductivity_over_relaxation_time_by_axis_1e18_per_ohm_m_s": {"a": {"300 K": [0.0052, 0.052, 0.52, 4.6], "600 K": [0.0039, 0.039, 0.39, 3.6], "900 K": [0.0031, 0.031, 0.31, 2.9]}, "c": {"300 K": [0.013, 0.13, 1.3, 11], "600 K": [0.0093, 0.093, 0.92, 8.5], "900 K": [0.0071, 0.07, 0.7, 6.5]}}, "fermi_level_below_the_valence_band_top_eV": {"300 K": [-0.15, -0.09, -0.03, 0.05], "600 K": [-0.36, -0.24, -0.12, 0.01], "900 K": [-0.6, -0.42, -0.24, -0.05]}, "conductivity_mass_in_electron_masses": {"300 K": [3.6, 3.6, 3.6, 4.1], "600 K": [4.9, 4.9, 5.0, 5.4], "900 K": [6.4, 6.4, 6.4, 6.9]}, "seebeck_mass_in_electron_masses": {"300 K": [5.4, 5.4, 5.4, 5.6], "600 K": [5.0, 5.0, 5.0, 4.8], "900 K": [4.2, 4.2, 4.2, 4.0]}, "highest_power_factor_over_relaxation_time_1e10_W_per_m_K2_s": {"300 K": 14, "600 K": 21, "900 K": 21}, "doping_at_that_power_factor_per_cm3": {"300 K": 9e+20, "600 K": 1e+21, "900 K": 1e+21}, "seebeck_coefficient_at_that_power_factor_microvolt_per_K": {"300 K": 151, "600 K": 201, "900 K": 225}, "gap_of_these_bands_eV": 3.88}, "structure": {"cell": {"a": 7.581, "c": 7.284}, "sites": [["K", "3a", 0, 0, 0], ["Br", "3b", 0, 0, 0.5], ["F", "18h", 0.1149, 0.8851, 0.6538]], "relaxed_in": "r²SCAN", "starting_structure": "a calculated one from the Materials Cloud three-dimensional crystals database, as copied in the data set Massive Atomic Diversity"}, "ground_state": {"method": "r²SCAN", "program": "dft", "energy_above_hull_meV_per_atom": 0, "magnetic_order": "none"}, "notes_on_the_results": {"notes": ["The bands have a gap of 3.88 eV, against a gap of 4.09 eV without spin–orbit coupling.", "Within 0.3 eV of their top, the valence bands have maxima at a point near k = (0, 0, 0.83) (2 valleys). Here k is in the reciprocal axes of the conventional cell. Valleys with a barrier of under 15 meV between them count as one.", "The highest power factor is sought among the dopings of 10¹⁷ to 10²¹ per cm³ that give the coefficient the carriers' own sign, and leave the Fermi level within 0.5 eV of the gap. At 600 and 900 K it is still rising at one of those limits."]}, "run_times": {"this_property": ["r²SCAN+SOC single point with band energies, 2 runs (8 atoms, 100 k-points): 7 s (bands at 40 k-points) and 9 s (bands at 103 k-points) on 16 vCPUs (AMD EPYC).", "BoltzTraP2, band interpolation and Boltzmann transport (8 atoms, 4 bands, 111 irreducible k-points): 3 s on 4 vCPUs (AMD EPYC).", "BoltzTraP2, band interpolation and search for valleys (8 atoms, 4 bands, 111 irreducible k-points): 2 s on 4 vCPUs (AMD EPYC).", "Together these used 4.6 vCPU-minutes."]}}